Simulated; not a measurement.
{"formula": "SrAg6O4", "space_group": "Pnna", "property": "infrared spectrum", "method": {"name": "r²SCAN, from the harmonic vibrations at Γ and the Born charges", "program": "dft", "known_error": "In our tests of r²SCAN on 200 measured infrared and Raman lines of 41 crystals, half of the frequencies were within 1.6% and nine in ten within 7%, soft ones worst, but no intensity was compared with a measurement."}, "notes": ["By symmetry, the optical modes are 14Ag + 15B1g + 16B2g + 15B3g, seen in Raman spectra alone; 17B1u + 18B2u + 17B3u, seen in infrared spectra alone; and 17Au, seen in neither.", "Only a few kinds of bond are examined in naming a mode's motion, so it may also stretch others.", "The lines are at their harmonic, transverse frequencies. Stability away from Γ wasn't calculated. Intensities are areas, averaged over directions and for a mole of the formula as it's written. A relative one has the largest as 100, and is null where symmetry forbids the line. Brackets give the direction of the field that is absorbed. Only the main shares of the kinetic energy are given.", "The remaining notes are on the crystal's structure and ground state.", "r²SCAN puts Cu's and Ag's filled d levels too high, so such a compound's gap is typically 0.8 to 1.5 eV too narrow, and can close."], "caution": "Some of these results are doubtful; see the notes after them.", "values": {"infrared_active_lines": 52, "strongest_line_cm-1": 442, "its_intensity_km_per_mol": 664, "total_intensity_km_per_mol": 3689, "highest_polar_longitudinal_frequency_cm-1": 531, "lines": [{"frequency_cm-1": 20, "symmetry": "B2u (∥ b)", "relative_intensity": 1, "raman_active": false, "kinetic_energy": "Ag 79%"}, {"frequency_cm-1": 30, "symmetry": "B2g", "relative_intensity": null, "raman_active": true, "kinetic_energy": "Ag 96%"}, {"frequency_cm-1": 36, "symmetry": "Au", "relative_intensity": null, "raman_active": false, "kinetic_energy": "Ag 77%"}, {"frequency_cm-1": 37, "symmetry": "B1u (∥ c)", "relative_intensity": 0, "raman_active": false, "kinetic_energy": "Ag 89%"}, {"frequency_cm-1": 38, "symmetry": "B3u (∥ a)", "relative_intensity": 2, "raman_active": false, "kinetic_energy": "Ag 92%"}, {"frequency_cm-1": 39, "symmetry": "B2u (∥ b)", "relative_intensity": 0, "raman_active": false, "kinetic_energy": "Ag 91%"}, {"frequency_cm-1": 42, "symmetry": "B1u (∥ c)", "relative_intensity": 0, "raman_active": false, "kinetic_energy": "Ag 95%"}, {"frequency_cm-1": 43, "symmetry": "Ag", "relative_intensity": null, "raman_active": true, "kinetic_energy": "Ag 96%"}, {"frequency_cm-1": 45, "symmetry": "B3g", "relative_intensity": null, "raman_active": true, "kinetic_energy": "Ag 97%"}, {"frequency_cm-1": 48, "symmetry": "B3u (∥ a)", "relative_intensity": 0, "raman_active": false, "kinetic_energy": "Ag 97%"}, {"frequency_cm-1": 48, "symmetry": "Ag", "relative_intensity": null, "raman_active": true, "kinetic_energy": "Ag 92%"}, {"frequency_cm-1": 48, "symmetry": "B2g", "relative_intensity": null, "raman_active": true, "kinetic_energy": "Ag 97%"}, {"frequency_cm-1": 49, "symmetry": "B1g", "relative_intensity": null, "raman_active": true, "kinetic_energy": "Ag 95%"}, {"frequency_cm-1": 54, "symmetry": "B3u (∥ a)", "relative_intensity": 0, "raman_active": false, "kinetic_energy": "Ag 89%"}, {"frequency_cm-1": 55, "symmetry": "Au", "relative_intensity": null, "raman_active": false, "kinetic_energy": "Ag 92%"}, {"frequency_cm-1": 55, "symmetry": "B1u (∥ c)", "relative_intensity": 0, "raman_active": false, "kinetic_energy": "Ag 94%"}, {"frequency_cm-1": 56, "symmetry": "B2u (∥ b)", "relative_intensity": 0, "raman_active": false, "kinetic_energy": "Ag 95%"}, {"frequency_cm-1": 57, "symmetry": "Au", "relative_intensity": null, "raman_active": false, "kinetic_energy": "Ag 93%"}, {"frequency_cm-1": 58, "symmetry": "B2g", "relative_intensity": null, "raman_active": true, "kinetic_energy": "Ag 95%"}, {"frequency_cm-1": 58, "symmetry": "Au", "relative_intensity": null, "raman_active": false, "kinetic_energy": "Ag 97%"}, {"frequency_cm-1": 59, "symmetry": "B1g", "relative_intensity": null, "raman_active": true, "kinetic_energy": "Ag 90%"}, {"frequency_cm-1": 59, "symmetry": "B3g", "relative_intensity": null, "raman_active": true, "kinetic_energy": "Ag 95%"}, {"frequency_cm-1": 62, "symmetry": "B3u (∥ a)", "relative_intensity": 0, "raman_active": false, "kinetic_energy": "Ag 96%"}, {"frequency_cm-1": 62, "symmetry": "B2g", "relative_intensity": null, "raman_active": true, "kinetic_energy": "Ag 92%"}, {"frequency_cm-1": 64, "symmetry": "B2u (∥ b)", "relative_intensity": 0, "raman_active": false, "kinetic_energy": "Ag 90%"}, {"frequency_cm-1": 64, "symmetry": "Ag", "relative_intensity": null, "raman_active": true, "kinetic_energy": "Ag 99%"}, {"frequency_cm-1": 68, "symmetry": "B1u (∥ c)", "relative_intensity": 0, "raman_active": false, "kinetic_energy": "Ag 94%"}, {"frequency_cm-1": 68, "symmetry": "B2u (∥ b)", "relative_intensity": 0, "raman_active": false, "kinetic_energy": "Ag 90%"}, {"frequency_cm-1": 70, "symmetry": "B3g", "relative_intensity": null, "raman_active": true, "kinetic_energy": "Ag 92%"}, {"frequency_cm-1": 70, "symmetry": "B1u (∥ c)", "relative_intensity": 0, "raman_active": false, "kinetic_energy": "Ag 99%"}, {"frequency_cm-1": 70, "symmetry": "B3u (∥ a)", "relative_intensity": 0, "raman_active": false, "kinetic_energy": "Ag 99%"}, {"frequency_cm-1": 71, "symmetry": "B1g", "relative_intensity": null, "raman_active": true, "kinetic_energy": "Ag 99%"}, {"frequency_cm-1": 72, "symmetry": "Au", "relative_intensity": null, "raman_active": false, "kinetic_energy": "Ag 98%"}, {"frequency_cm-1": 73, "symmetry": "B2u (∥ b)", "relative_intensity": 0, "raman_active": false, "kinetic_energy": "Ag 98%"}, {"frequency_cm-1": 73, "symmetry": "B2g", "relative_intensity": null, "raman_active": true, "kinetic_energy": "Ag 90%"}, {"frequency_cm-1": 75, "symmetry": "B1g", "relative_intensity": null, "raman_active": true, "kinetic_energy": "Ag 96%"}, {"frequency_cm-1": 75, "symmetry": "B1u (∥ c)", "relative_intensity": 1, "raman_active": false, "kinetic_energy": "Ag 98%"}, {"frequency_cm-1": 77, "symmetry": "B3g", "relative_intensity": null, "raman_active": true, "kinetic_energy": "Ag 83%"}, {"frequency_cm-1": 79, "symmetry": "Ag", "relative_intensity": null, "raman_active": true, "kinetic_energy": "Ag 84%"}, {"frequency_cm-1": 79, "symmetry": "B3u (∥ a)", "relative_intensity": 0, "raman_active": false, "kinetic_energy": "Ag 95%"}, {"frequency_cm-1": 80, "symmetry": "Au", "relative_intensity": null, "raman_active": false, "kinetic_energy": "Ag 97%"}, {"frequency_cm-1": 81, "symmetry": "B2g", "relative_intensity": null, "raman_active": true, "kinetic_energy": "Ag 83%"}, {"frequency_cm-1": 83, "symmetry": "B2u (∥ b)", "relative_intensity": 0, "raman_active": false, "kinetic_energy": "Ag 82%"}, {"frequency_cm-1": 84, "symmetry": "B1g", "relative_intensity": null, "raman_active": true, "kinetic_energy": "Ag 87%"}, {"frequency_cm-1": 86, "symmetry": "Ag", "relative_intensity": null, "raman_active": true, "kinetic_energy": "Ag 99%"}, {"frequency_cm-1": 86, "symmetry": "B1u (∥ c)", "relative_intensity": 0, "raman_active": false, "kinetic_energy": "Ag 94%"}, {"frequency_cm-1": 90, "symmetry": "B3g", "relative_intensity": null, "raman_active": true, "kinetic_energy": "Ag 75%, Sr 18%"}, {"frequency_cm-1": 90, "symmetry": "B2u (∥ b)", "relative_intensity": 0, "raman_active": false, "kinetic_energy": "Ag 89%"}, {"frequency_cm-1": 93, "symmetry": "B1g", "relative_intensity": null, "raman_active": true, "kinetic_energy": "Ag 96%"}, {"frequency_cm-1": 94, "symmetry": "B3u (∥ a)", "relative_intensity": 0, "raman_active": false, "kinetic_energy": "Ag 73%, Sr 20%"}, {"frequency_cm-1": 95, "symmetry": "B1u (∥ c)", "relative_intensity": 0, "raman_active": false, "kinetic_energy": "Ag 83%"}, {"frequency_cm-1": 96, "symmetry": "Au", "relative_intensity": null, "raman_active": false, "kinetic_energy": "Ag 95%"}, {"frequency_cm-1": 100, "symmetry": "B2g", "relative_intensity": null, "raman_active": true, "kinetic_energy": "Ag 69%, Sr 21%"}, {"frequency_cm-1": 101, "symmetry": "B2u (∥ b)", "relative_intensity": 0, "raman_active": false, "kinetic_energy": "Ag 71%, Sr 21%"}, {"frequency_cm-1": 103, "symmetry": "B3u (∥ a)", "relative_intensity": 0, "raman_active": false, "kinetic_energy": "Ag 59%, Sr 31%"}, {"frequency_cm-1": 103, "symmetry": "Ag", "relative_intensity": null, "raman_active": true, "kinetic_energy": "Ag 54%, Sr 38%"}, {"frequency_cm-1": 103, "symmetry": "Au", "relative_intensity": null, "raman_active": false, "kinetic_energy": "Ag 72%, Sr 18%"}, {"frequency_cm-1": 103, "symmetry": "B3g", "relative_intensity": null, "raman_active": true, "kinetic_energy": "Ag 86%"}, {"frequency_cm-1": 107, "symmetry": "B3g", "relative_intensity": null, "raman_active": true, "kinetic_energy": "Ag 84%"}, {"frequency_cm-1": 109, "symmetry": "Au", "relative_intensity": null, "raman_active": false, "kinetic_energy": "Ag 97%"}, {"frequency_cm-1": 112, "symmetry": "B1g", "relative_intensity": null, "raman_active": true, "kinetic_energy": "Ag 85%"}, {"frequency_cm-1": 118, "symmetry": "B1u (∥ c)", "relative_intensity": 6, "raman_active": false, "kinetic_energy": "Ag 62%, Sr 28%"}, {"frequency_cm-1": 118, "symmetry": "Au", "relative_intensity": null, "raman_active": false, "kinetic_energy": "Ag 76%"}, {"frequency_cm-1": 122, "symmetry": "B3u (∥ a)", "relative_intensity": 0, "raman_active": false, "kinetic_energy": "Ag 90%"}, {"frequency_cm-1": 122, "symmetry": "Ag", "relative_intensity": null, "raman_active": true, "kinetic_energy": "Ag 88%"}, {"frequency_cm-1": 126, "symmetry": "B2u (∥ b)", "relative_intensity": 0, "raman_active": false, "kinetic_energy": "Ag 86%"}, {"frequency_cm-1": 132, "symmetry": "B1g", "relative_intensity": null, "raman_active": true, "kinetic_energy": "Ag 59%, Sr 36%"}, {"frequency_cm-1": 133, "symmetry": "B2g", "relative_intensity": null, "raman_active": true, "kinetic_energy": "Sr 75%, Ag 20%"}, {"frequency_cm-1": 139, "symmetry": "B3g", "relative_intensity": null, "raman_active": true, "kinetic_energy": "Sr 65%, Ag 31%"}, {"frequency_cm-1": 139, "symmetry": "B2u (∥ b)", "relative_intensity": 0, "raman_active": false, "kinetic_energy": "Sr 46%, Ag 45%"}, {"frequency_cm-1": 141, "symmetry": "B3u (∥ a)", "relative_intensity": 4, "raman_active": false, "kinetic_energy": "Sr 71%, Ag 25%"}, {"frequency_cm-1": 144, "symmetry": "B2g", "relative_intensity": null, "raman_active": true, "kinetic_energy": "Ag 89%"}, {"frequency_cm-1": 144, "symmetry": "B1g", "relative_intensity": null, "raman_active": true, "kinetic_energy": "Ag 52%, Sr 42%"}, {"frequency_cm-1": 145, "symmetry": "B1u (∥ c)", "relative_intensity": 0, "raman_active": false, "kinetic_energy": "Ag 91%"}, {"frequency_cm-1": 148, "symmetry": "Au", "relative_intensity": null, "raman_active": false, "kinetic_energy": "Sr 46%, Ag 44%"}, {"frequency_cm-1": 155, "symmetry": "B1u (∥ c)", "relative_intensity": 6, "raman_active": false, "kinetic_energy": "Ag 54%, Sr 35%"}, {"frequency_cm-1": 160, "symmetry": "Ag", "relative_intensity": null, "raman_active": true, "kinetic_energy": "Ag 50%, Sr 41%"}, {"frequency_cm-1": 166, "symmetry": "B2u (∥ b)", "relative_intensity": 24, "raman_active": false, "kinetic_energy": "Sr 56%, Ag 28%, O 16%"}, {"frequency_cm-1": 168, "symmetry": "B3u (∥ a)", "relative_intensity": 0, "raman_active": false, "kinetic_energy": "Ag 44%, Sr 40%, O 17%"}, {"frequency_cm-1": 169, "symmetry": "B3g", "relative_intensity": null, "raman_active": true, "kinetic_energy": "Sr 72%, Ag 17%"}, {"frequency_cm-1": 172, "symmetry": "B2g", "relative_intensity": null, "raman_active": true, "kinetic_energy": "Sr 66%, Ag 21%"}, {"frequency_cm-1": 227, "symmetry": "B3u (∥ a)", "relative_intensity": 49, "raman_active": false, "kinetic_energy": "O 89%", "motion": "stretches Ag–O"}, {"frequency_cm-1": 232, "symmetry": "B3g", "relative_intensity": null, "raman_active": true, "kinetic_energy": "O 91%", "motion": "stretches Ag–O"}, {"frequency_cm-1": 236, "symmetry": "B2u (∥ b)", "relative_intensity": 8, "raman_active": false, "kinetic_energy": "O 76%, Ag 16%", "motion": "stretches Ag–O"}, {"frequency_cm-1": 237, "symmetry": "Ag", "relative_intensity": null, "raman_active": true, "kinetic_energy": "O 98%", "motion": "stretches Ag–O"}, {"frequency_cm-1": 238, "symmetry": "Au", "relative_intensity": null, "raman_active": false, "kinetic_energy": "O 92%", "motion": "stretches Ag–O"}, {"frequency_cm-1": 245, "symmetry": "B1u (∥ c)", "relative_intensity": 37, "raman_active": false, "kinetic_energy": "O 89%", "motion": "stretches Ag–O"}, {"frequency_cm-1": 251, "symmetry": "B1g", "relative_intensity": null, "raman_active": true, "kinetic_energy": "O 92%", "motion": "stretches Ag–O"}, {"frequency_cm-1": 252, "symmetry": "B2g", "relative_intensity": null, "raman_active": true, "kinetic_energy": "O 84%", "motion": "stretches Ag–O"}, {"frequency_cm-1": 335, "symmetry": "B2g", "relative_intensity": null, "raman_active": true, "kinetic_energy": "O 97%", "motion": "stretches Ag–O"}, {"frequency_cm-1": 350, "symmetry": "B3g", "relative_intensity": null, "raman_active": true, "kinetic_energy": "O 97%", "motion": "stretches Ag–O"}, {"frequency_cm-1": 352, "symmetry": "B3u (∥ a)", "relative_intensity": 2, "raman_active": false, "kinetic_energy": "O 96%", "motion": "stretches Ag–O"}, {"frequency_cm-1": 356, "symmetry": "B1g", "relative_intensity": null, "raman_active": true, "kinetic_energy": "O 95%", "motion": "stretches Ag–O"}, {"frequency_cm-1": 357, "symmetry": "Ag", "relative_intensity": null, "raman_active": true, "kinetic_energy": "O 97%", "motion": "stretches Ag–O"}, {"frequency_cm-1": 358, "symmetry": "B2u (∥ b)", "relative_intensity": 0, "raman_active": false, "kinetic_energy": "O 96%", "motion": "stretches Ag–O"}, {"frequency_cm-1": 367, "symmetry": "B2g", "relative_intensity": null, "raman_active": true, "kinetic_energy": "O 96%", "motion": "stretches Ag–O"}, {"frequency_cm-1": 374, "symmetry": "B3g", "relative_intensity": null, "raman_active": true, "kinetic_energy": "O 95%", "motion": "stretches Ag–O"}, {"frequency_cm-1": 380, "symmetry": "B1u (∥ c)", "relative_intensity": 0, "raman_active": false, "kinetic_energy": "O 93%", "motion": "stretches Ag–O"}, {"frequency_cm-1": 388, "symmetry": "Ag", "relative_intensity": null, "raman_active": true, "kinetic_energy": "O 99%", "motion": "stretches Ag–O"}, {"frequency_cm-1": 392, "symmetry": "B1g", "relative_intensity": null, "raman_active": true, "kinetic_energy": "O 99%", "motion": "stretches Ag–O"}, {"frequency_cm-1": 395, "symmetry": "Au", "relative_intensity": null, "raman_active": false, "kinetic_energy": "O 91%", "motion": "stretches Ag–O"}, {"frequency_cm-1": 421, "symmetry": "B3g", "relative_intensity": null, "raman_active": true, "kinetic_energy": "O 96%", "motion": "stretches Ag–O"}, {"frequency_cm-1": 421, "symmetry": "B2u (∥ b)", "relative_intensity": 0, "raman_active": false, "kinetic_energy": "O 87%", "motion": "stretches Ag–O"}, {"frequency_cm-1": 424, "symmetry": "Au", "relative_intensity": null, "raman_active": false, "kinetic_energy": "O 98%", "motion": "stretches Ag–O"}, {"frequency_cm-1": 426, "symmetry": "B2g", "relative_intensity": null, "raman_active": true, "kinetic_energy": "O 98%", "motion": "stretches Ag–O"}, {"frequency_cm-1": 435, "symmetry": "B2u (∥ b)", "relative_intensity": 35, "raman_active": false, "kinetic_energy": "O 80%, Ag 20%", "motion": "stretches Ag–O"}, {"frequency_cm-1": 435, "symmetry": "B3u (∥ a)", "relative_intensity": 0, "raman_active": false, "kinetic_energy": "O 85%", "motion": "stretches Ag–O"}, {"frequency_cm-1": 435, "symmetry": "B1u (∥ c)", "relative_intensity": 20, "raman_active": false, "kinetic_energy": "O 85%, Ag 15%", "motion": "stretches Ag–O"}, {"frequency_cm-1": 438, "symmetry": "B1g", "relative_intensity": null, "raman_active": true, "kinetic_energy": "O 94%", "motion": "stretches Ag–O"}, {"frequency_cm-1": 442, "symmetry": "B3u (∥ a)", "relative_intensity": 100, "raman_active": false, "kinetic_energy": "O 82%, Ag 17%", "motion": "stretches Ag–O"}, {"frequency_cm-1": 445, "symmetry": "Au", "relative_intensity": null, "raman_active": false, "kinetic_energy": "O 81%, Ag 19%", "motion": "stretches Ag–O"}, {"frequency_cm-1": 447, "symmetry": "B3g", "relative_intensity": null, "raman_active": true, "kinetic_energy": "O 88%", "motion": "stretches Ag–O"}, {"frequency_cm-1": 450, "symmetry": "B2g", "relative_intensity": null, "raman_active": true, "kinetic_energy": "O 86%", "motion": "stretches Ag–O"}, {"frequency_cm-1": 452, "symmetry": "Ag", "relative_intensity": null, "raman_active": true, "kinetic_energy": "O 86%", "motion": "stretches Ag–O"}, {"frequency_cm-1": 454, "symmetry": "Au", "relative_intensity": null, "raman_active": false, "kinetic_energy": "O 89%", "motion": "stretches Ag–O"}, {"frequency_cm-1": 455, "symmetry": "B1g", "relative_intensity": null, "raman_active": true, "kinetic_energy": "O 89%", "motion": "stretches Ag–O"}, {"frequency_cm-1": 455, "symmetry": "B1u (∥ c)", "relative_intensity": 48, "raman_active": false, "kinetic_energy": "O 87%", "motion": "stretches Ag–O"}, {"frequency_cm-1": 456, "symmetry": "B2u (∥ b)", "relative_intensity": 46, "raman_active": false, "kinetic_energy": "O 90%", "motion": "stretches Ag–O"}, {"frequency_cm-1": 464, "symmetry": "B1u (∥ c)", "relative_intensity": 10, "raman_active": false, "kinetic_energy": "O 93%", "motion": "stretches Ag–O"}, {"frequency_cm-1": 469, "symmetry": "B3u (∥ a)", "relative_intensity": 0, "raman_active": false, "kinetic_energy": "O 92%", "motion": "stretches Ag–O"}, {"frequency_cm-1": 474, "symmetry": "Ag", "relative_intensity": null, "raman_active": true, "kinetic_energy": "O 98%", "motion": "stretches Ag–O"}, {"frequency_cm-1": 490, "symmetry": "B2g", "relative_intensity": null, "raman_active": true, "kinetic_energy": "O 83%, Ag 17%", "motion": "stretches Ag–O"}, {"frequency_cm-1": 491, "symmetry": "Ag", "relative_intensity": null, "raman_active": true, "kinetic_energy": "O 83%, Ag 17%", "motion": "stretches Ag–O"}, {"frequency_cm-1": 493, "symmetry": "B3g", "relative_intensity": null, "raman_active": true, "kinetic_energy": "O 83%, Ag 17%", "motion": "stretches Ag–O"}, {"frequency_cm-1": 495, "symmetry": "B2u (∥ b)", "relative_intensity": 91, "raman_active": false, "kinetic_energy": "O 84%, Ag 16%", "motion": "stretches Ag–O"}, {"frequency_cm-1": 497, "symmetry": "B3u (∥ a)", "relative_intensity": 0, "raman_active": false, "kinetic_energy": "O 84%, Ag 16%", "motion": "stretches Ag–O"}, {"frequency_cm-1": 501, "symmetry": "B1u (∥ c)", "relative_intensity": 61, "raman_active": false, "kinetic_energy": "O 86%", "motion": "stretches Ag–O"}, {"frequency_cm-1": 524, "symmetry": "Au", "relative_intensity": null, "raman_active": false, "kinetic_energy": "O 86%", "motion": "stretches Ag–O"}, {"frequency_cm-1": 536, "symmetry": "B1g", "relative_intensity": null, "raman_active": true, "kinetic_energy": "O 86%", "motion": "stretches Ag–O"}]}, "structure": {"cell": {"a": 6.497, "b": 12.459, "c": 8.937}, "sites": [["Ag", "4a", 0, 0, 0], ["Ag", "4d", 0.0933, 0.25, 0.25], ["Ag", "8e", 0.076, 0.739, 0.4604], ["Ag", "8e", 0.2076, 0.1212, 0.7355], ["Sr", "4c", 0.25, 0, 0.382], ["O", "8e", 0.0457, 0.6199, 0.917], ["O", "8e", 0.0923, 0.6033, 0.3268]], "relaxed_in": "r²SCAN", "starting_structure": "a measured one from the Crystallography Open Database"}, "ground_state": {"method": "r²SCAN", "program": "dft", "energy_above_hull_meV_per_atom": 2, "magnetic_order": "none"}, "notes_on_the_results": {"notes": ["The second strongest line, at 495 cm⁻¹, is 91% as strong as the strongest, so a small error could make them change places.", "The Born charges, as means over directions and each element's atoms, are 0.90 for Ag, 2.89 for Sr and −2.07 for O. A line's dipole needn't follow from the mean Born charges, since their principal values run from 0.05 to 1.86 for Ag."]}, "run_times": {"this_property": ["r²SCAN DFPT Γ-point phonons, permittivity and Born charges with their ground state (44 atoms, 36 k-points, further k-points of its own for the field's response): 13 min on 16 vCPUs (Intel Xeon 6975P-C).", "r²SCAN DFPT Γ-point phonons with their ground state (44 atoms, 120 k-points): 15 min on 16 vCPUs (AMD EPYC 9R45).", "Together these used 7.5 vCPU-hours."]}}